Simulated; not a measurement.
{"material": "amorphous Sc₂O₃", "defect": "Mg in place of Sc", "method": "These results are calculated by density functional theory, in the hybrid HSE06 unless a key names another functional. The film is modelled by 6 periodic cells, with no surface, which were chosen from 11 for a low energy and a wide gap. First the learned potential PET-MAD-S 1.6 quenched them from the melt at about 300 K/ps, with springs to keep hot anions from pairing. r²SCAN then aged each by keeping whichever of over 100 local disturbances lowered it, and r²SCAN+rVV10 relaxed it to zero stress. Plain r²SCAN then relaxed its atoms once more. Each site is a random Sc atom of a cell. The film only relaxes about the defect, and isn't melted or annealed with it, so an impurity that was there during growth may be bonded otherwise. Our plane-wave PAW DFT code relaxed each charge at fixed volume and spin, first in r²SCAN (500 eV) from distorted starts and from the neighbouring charges' structures, and then in HSE06 (450 eV) from the best of those, at Γ. Spin–orbit coupling and zero-point motion are left out. Charged cells have Kumagai and Oba's correction, and vertical levels that of Gake et al., both in our own code, with the film's dielectric constants from perturbation theory in r²SCAN, at Γ in one to three of its cells.", "known_error": "In our tests, mostly on vacancies, H and main-group guests in oxides and nitrides, a site's thermodynamic level in HSE06 moved by 0.05 eV in VASP at the same structures (root mean square), by 0.2 in a cell four times as large, and by 0.2 with 60% more starts, which moved a mean of six sites by 0.1. Most hardly moved, and a few by 1 eV or more. Those starts moved HSE06's vertical levels by 0.4 eV, and formation energies in both HSE06 and r²SCAN by 0.2, apart from two sites in Si₃N₄. Where we compared them, HSE06's gaps of such cells lay from about 1.5 eV under measured ones (SiO₂ and AlN) to about 1 over (Nb₂O₅), so whether a level near an edge is in a real film's gap isn't settled.", "check_against_measurements": "In HSE06, eleven vertical levels in amorphous oxides were 0.9 eV from measured absorption, photoemission and detrapping energies (root mean square), which misses our bar of 0.6, though an absorption also has the attraction that these leave out. The error in a change was 1.2 eV, against 2.1 for predicting none. HSE06's thermodynamic levels in two silicate glasses failed against redox potentials in melts: under 80% of pairs were in order, and changes were worse than predicting none. A melt compensates each charge and these cells don't, and the errors follow the defect's charge, by about 1 eV for each unit.", "definitions": "A level is the Fermi level at which two relaxed charges are equal in energy, whatever barrier lies between them. A vertical level keeps the atoms of its first charge, and has no attraction between electron and hole. Each method's edges are its own highest filled and lowest empty levels of the same cell with nothing added. They can be tail states, and they and the film's own traps can lie on the miscoordinated atoms that a fast quench leaves. U is the level at which a charge gains an electron less that at which it loses one. It is given only at sites where every carrier is on or beside the defect, and the spin on the Mg changes in both steps with no bond between anions made or broken, so its mean needn't be the difference of the mean levels. A carrier counts as spread if under about half of it lies in a sphere of 15 atoms' volume. So small a cell can't hold a shallow, hydrogen-like state. A state with no unpaired electron is spin-restricted. Each method has its own state of each charge, which is the lowest that it found, except that one with a spread carrier has to be 0.7 eV lower to count, and one with a carrier trapped elsewhere 0.5 eV. Charges that weren't tried can be lower, as the film itself can trap further carriers. A bond is any contact within 0.45 Å of the covalent radii's sum that no third atom bridges at over 80°. Formation energies have the Fermi level at the method's own valence edge, and exchange atoms with hcp Mg and hcp Sc. They leave out what the glass itself gained, where undoing the defect shows a gain. If the Mg held all the change, its formal valence would be the charge plus 3. An atom's spin or share is that in its Voronoi cell.", "charges_tried": ["0", "−1"], "site": "3 of 6", "place_angstrom": [1.43, 8.18, 3.07], "bonds_of_the_Sc_that_was_there_in_r2scan": "O at 2.08, O at 2.11, O at 2.11, O at 2.12, O at 2.21, O at 2.22 Å", "the_host_cells_atoms_by_number_of_bonds_in_r2scan": {"O": {"3": 7, "4": 50, "5": 6}, "Sc": {"5": 7, "6": 29, "7": 6}}, "structure_before_relaxing_made_from_the_r2scan_host": {"lattice_angstrom": [[10.972, 0.239, -0.041], [0.236, 10.695, 0.01], [-0.048, 0.009, 10.808]], "positions_angstrom": {"O1": [4.18, 3.76, 8.28], "O2": [5.96, 6.38, 5.42], "O3": [0.23, 6.99, 4.33], "O4": [0.62, 2.57, 6.99], "O5": [9.85, 4.39, 8.11], "O6": [0.27, 7.98, 7.55], "O7": [0.22, 4.17, 4.36], "O8": [7.71, 6.17, 3.17], "O9": [1.71, 3.65, 9.35], "O10": [9.76, 1.34, 1.84], "O11": [8.09, -0.69, 7.94], "O12": [7.61, 0.47, 4.57], "O13": [7.88, 9.4, 2.67], "O14": [1.5, 1.31, 2.19], "O15": [1.94, 10.64, 6.9], "O16": [4.22, 0.92, 4.02], "O17": [9.3, 4.05, 2.15], "O18": [-0.25, 9.26, 2.39], "O19": [7.07, 4.14, 0.46], "O20": [6.58, 1.28, 6.84], "O21": [6.93, 5.18, 7.94], "O22": [2.82, 6.62, 3.83], "O23": [0.93, 1.33, 10.35], "O24": [1.37, 5.54, 7.01], "O25": [4.03, 7.01, 0.28], "O26": [11.72, 9.63, -0.66], "O27": [4.0, 6.42, 8.24], "O28": [6.54, 8.11, 7.61], "O29": [1.69, 6.77, 1.56], "O30": [8.19, 8.28, 5.46], "O31": [10.54, 9.99, 5.22], "O32": [5.22, 7.27, 2.76], "O33": [5.82, 3.65, 5.78], "O34": [2.28, 9.43, 1.46], "O35": [6.67, 1.41, 1.3], "O36": [9.64, 6.09, 6.08], "O37": [5.17, 10.01, 1.73], "O38": [3.79, 4.3, 0.58], "O39": [10.69, 11.37, 8.3], "O40": [10.3, 1.82, 4.45], "O41": [3.21, 4.38, 5.56], "O42": [4.7, 4.45, 3.07], "O43": [3.5, 8.24, 6.4], "O44": [3.96, 1.74, 12.04], "O45": [5.71, 9.26, 9.97], "O46": [1.3, 6.37, 9.72], "O47": [8.92, 2.56, 9.82], "O48": [8.96, 7.36, 8.43], "O49": [3.56, 0.89, 9.41], "O50": [3.49, 1.9, 6.35], "O51": [9.5, 5.49, 10.38], "O52": [1.06, 3.85, 1.47], "O53": [8.34, 4.19, 4.85], "O54": [7.43, 7.45, 0.47], "O55": [6.28, 1.52, 9.4], "O56": [2.64, -1.31, 4.02], "O57": [9.92, 6.72, 1.88], "O58": [9.0, 9.52, 10.46], "O59": [2.86, 8.79, 9.02], "O60": [5.72, 9.3, 4.69], "O61": [5.0, 10.31, 7.2], "O62": [8.97, 2.26, 6.78], "O63": [6.28, 2.6, 3.51], "Sc64": [11.25, 5.75, 11.49], "Sc65": [3.24, 5.11, 9.64], "Sc66": [3.38, 10.79, 2.51], "Sc67": [5.12, 5.11, 7.04], "Sc68": [10.87, 2.71, 8.92], "Sc69": [2.15, 8.03, 10.79], "Sc70": [5.54, 8.17, 0.94], "Sc71": [7.47, 2.34, 5.36], "Sc72": [6.38, 11.13, 3.12], "Sc73": [3.35, -0.17, 5.74], "Sc74": [2.03, 10.66, 8.92], "Sc75": [9.13, 8.59, 1.39], "Sc76": [4.24, 7.82, 4.6], "Sc77": [8.17, 4.42, 9.31], "Sc78": [-0.04, 2.64, 2.84], "Sc79": [10.2, 9.48, 8.8], "Sc80": [10.64, 6.22, 8.31], "Sc81": [-0.76, 7.9, 5.8], "Sc82": [5.21, 0.51, -0.06], "Sc83": [6.48, 4.84, 4.14], "Sc84": [7.56, 8.52, 9.39], "Sc85": [4.33, 2.88, 4.68], "Sc86": [2.22, 7.37, 7.64], "Sc87": [1.61, 5.48, 4.97], "Sc88": [9.98, 3.91, 6.11], "Sc89": [9.64, 5.66, 3.78], "Sc90": [8.02, 1.26, 8.33], "Sc91": [7.74, 6.69, 6.81], "Sc92": [9.41, 0.14, 3.63], "Sc93": [11.11, 11.64, 6.27], "Sc94": [8.35, 2.48, 0.98], "Sc95": [6.69, -0.76, 6.32], "Sc96": [8.23, 5.66, 1.2], "Sc97": [5.38, 3.2, 1.54], "Sc98": [2.4, 3.46, 7.21], "Sc99": [3.68, 5.93, 2.04], "Sc100": [4.72, 8.59, 8.21], "Sc101": [2.25, 2.61, 11.27], "Sc102": [7.01, 8.0, 3.85], "Sc103": [4.85, 1.64, 7.94], "Sc104": [0.61, 10.67, 1.03], "Mg105": [1.43, 8.18, 3.07]}}, "gap_in_hse06_ev": 5.31, "gap_in_r2scan_ev": 3.99, "levels": [{"charges": "0/−1", "above_valence_edge_in_hse06_ev": 1.12, "below_conduction_edge_in_hse06_ev": 4.19, "above_valence_edge_in_r2scan_ev": 0.45, "notes_on_hse06": ["Here a carrier lies mainly on the film's atoms beyond the defect's first neighbours at charge 0, in a trap that the film has anyway or that the defect made."]}], "states_in_hse06": [{"charge": "0", "unpaired_electrons": 1, "carriers": "some trapped elsewhere in the film", "lowest_of_the_charges_tried_at_fermi_levels": "below 1.12 eV", "formation_energy_in_r2scan_ev": 4.56, "bonds_of_the_added_Mg": "O at 2.06, O at 2.07, O at 2.09, O at 2.29, O at 2.29, O at 2.37 Å", "atoms_with_most_spin": [{"atom": "O63", "spin": 0.72, "from_the_added_atom_angstrom": 7.1, "bonds": "Sc at 2.21, Sc at 2.23, Sc at 2.34, Sc at 2.64 Å"}, {"atom": "O35", "spin": 0.16, "from_the_added_atom_angstrom": 6.8, "bonds": "Sc at 2.08, Sc at 2.15, Sc at 2.15, Sc at 2.37 Å"}, {"atom": "O53", "spin": 0.14, "from_the_added_atom_angstrom": 6.0, "bonds": "Sc at 2.08, Sc at 2.11, Sc at 2.12, Sc at 2.27 Å"}], "other_minima": [{"uncorrected_energy_over_this_in_hse06_ev": 0.05, "unpaired_electrons": 1}, {"uncorrected_energy_over_this_in_hse06_ev": 0.67, "unpaired_electrons": 1, "carriers": "on or beside the defect"}], "unpaired_electrons_tried_in_either_method": [1], "starts": {"HSE06": 4, "r²SCAN": 8}, "largest_force_ev_per_angstrom": 0.033, "relaxed_positions_of_atoms_that_moved_over_0.15_angstrom": {"O13": [7.74, 9.27, 2.64], "O16": [4.4, 1.04, 3.89], "O17": [9.47, 4.18, 2.11], "O33": [5.81, 3.54, 5.55], "O35": [6.58, 1.48, 1.47], "O42": [4.78, 4.22, 3.01], "O63": [7.26, 2.96, 3.14], "Sc72": [6.37, 10.83, 3.1], "Sc76": [4.13, 7.92, 4.49], "Sc85": [4.17, 2.9, 4.69], "Sc94": [8.32, 2.58, 1.21], "Sc97": [5.34, 3.23, 1.34], "Sc102": [6.99, 7.87, 3.92]}}, {"charge": "−1", "unpaired_electrons": 0, "lowest_of_the_charges_tried_at_fermi_levels": "above 1.12 eV", "formation_energy_in_r2scan_ev": 5.0, "correction_included_in_hse06_ev": 0.19, "bonds_of_the_added_Mg": "O at 2.08, O at 2.08, O at 2.09, O at 2.22, O at 2.28, O at 2.31 Å", "unpaired_electrons_tried_in_either_method": [0], "starts": {"HSE06": 1, "r²SCAN": 9}, "largest_force_ev_per_angstrom": 0.01, "relaxed_positions_of_atoms_that_moved_over_0.15_angstrom": {"O41": [2.99, 4.18, 5.34], "Sc76": [4.13, 7.92, 4.52]}}]}